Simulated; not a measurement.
{"formula": "Rb2LiBrF6", "space_group": "Pmmn", "property": "effective masses", "method": {"name": "r²SCAN without spin–orbit coupling or phonons, as the bare bands' conductivity masses, averaged over each edge's carriers at 300 K", "program": "The DFT code and BoltzTraP2 26.3.1", "known_error": "We have no test on bands as narrow as its holes', whose masses depend strongly on the functional, and whose real carriers often hop as small polarons, while in our tests the electrons' masses of 12 semiconductors were 8% off HSE06's."}, "notes": ["A carrier's mass is the harmonic mean over directions.", "The distance to the next band is the least at one k-point, among the states within 0.1 eV of the edge.", "Values are capped at 50 mₑ. A heavier mass is only rough, and the interpolation's noise can make it far too light.", "Coordinates of k are in the reciprocal axes of the conventional cell.", "The remaining notes are on the crystal's structure and ground state.", "The gap of a halide in r²SCAN is typically 25 to 35% too narrow, by our tests."], "structure": {"origin_choice": 2, "cell": {"a": 6.576, "b": 8.042, "c": 6.24}, "sites": [["Rb", "4e", 0.25, 0.0066, 0.1361], ["Li", "2a", 0.25, 0.25, 0.7069], ["Br", "2b", 0.25, 0.75, 0.6151], ["F", "4e", 0.25, 0.5124, 0.6218], ["F", "4f", 0.03, 0.25, 0.885], ["F", "4f", 0.0398, 0.25, 0.3917]], "relaxed_in": "r²SCAN", "starting_structure": "a calculated one from the Alexandria database"}, "values": {"electron_mass_mₑ": 1.8, "electron_masses_by_direction_mₑ": {"along a": 0.92, "along b": 2.3, "along c": 7.0}, "electron_density_of_states_mass_mₑ": 3.4, "effective_density_of_conduction_states_at_300_K_per_cm3": 1.6e+20, "conduction_bottom_at": "zone-boundary point k = (0.5, 0.5, 0)", "distance_to_the_next_conduction_band_eV": 0.0, "hole_mass_mₑ": 15, "hole_masses_by_direction_mₑ": {"along b": 9.6, "along a": 11, "along c": "over 50"}, "hole_density_of_states_mass_mₑ": 14, "effective_density_of_valence_states_at_300_K_per_cm3": 1.3e+21, "valence_top_at": "Γ", "distance_to_the_next_valence_band_eV": 0.0}, "ground_state": {"method": "r²SCAN", "program": "dft", "energy_above_hull_meV_per_atom": 56, "magnetic_order": "none"}, "notes_on_the_results": {"notes": ["Two bands meet at the conduction bottom, to within 5 meV.", "Holes, whose edge lies at Γ: 9.64 mₑ along b, 11.3 along a and 73 along c, with a harmonic mean of 14.6. Their density-of-states mass, with all bands and valleys, is 13.7 mₑ. At the edge's own wavevector, the next band lies 0.16 eV lower. Among the states within 0.1 eV of the edge, that vertical distance falls to zero."]}, "run_times": {"this_property": ["r²SCAN single point with band energies, 5 runs (20 atoms, 36 k-points): from 9 s (bands at 39 k-points) to 46 s (bands at 320 k-points) on 16 vCPUs (Intel Xeon), summing to 1.8 min.", "r²SCAN single point with band energies (20 atoms, 36 k-points, bands at 1 k-point): 11 s on 4 vCPUs (Intel Xeon).", "BoltzTraP2, band interpolation and Boltzmann transport (20 atoms, 14 bands, 445 irreducible k-points): 6 s on 4 vCPUs (Intel Xeon).", "Together these used 30 vCPU-minutes."]}}